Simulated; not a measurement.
{"formula": "Mg2Cu4Ga3", "space_group": "Cmce", "property": "optical response and colour of a metal", "method": {"name": "r²SCAN", "program": "dft", "known_error": "In our tests on 21 metals, its reflectance near 633 nm missed the measured one by 4 percentage points in the median, but by 19 to 28 in copper, TiN and AuAl₂, and in an earlier test by 38 in VN."}, "notes": ["The spectrum is that of independent particles, without local fields or spin–orbit coupling. The free electrons' damping isn't calculated, but taken as 0.1 eV. The transitions between bands are smeared by 0.1 eV, and their lifetimes, which would smooth peaks and dips, are left out.", "A reflectance is a flat surface's at normal incidence, and the colour is that of its mirror reflection in daylight. They and ε are means over polarisations. The film is free-standing and has that mean ε, and the sunlight is AM1.5G. The sphere is far smaller than the wavelength, and a value for a range is a mean over photon energy.", "r²SCAN puts the filled d bands of Cu too high, so any transitions from them begin too low, in a true metal by some tenths of an eV.", "The lowest plasmon is taken as the first energy at which ε₁ rises through zero with an ε₂ under 2, or under 5 if that zero is sharp. The strongest peak of energy loss can lie far higher. Over 8 eV ε₁ often grazes zero, so the plasmon can be many eV wide, and another zero could have counted. Its energy hasn't been tested against measurement."], "structure": {"cell": {"a": 5.212, "b": 15.193, "c": 6.794}, "sites": [["Mg", "8f", 0, 0.0894, 0.3895], ["Cu", "8e", 0.25, 0.4226, 0.25], ["Cu", "8f", 0, 0.1623, 0.0105], ["Ga", "4a", 0, 0, 0], ["Ga", "8e", 0.25, 0.2555, 0.25]], "relaxed_in": "r²SCAN", "starting_structure": "a calculated one from the Alexandria database"}, "values": {"unscreened_plasma_energy_of_free_electrons_eV": 6.04, "least_unscreened_plasma_energy_over_polarisations_eV": 5.24, "polarisation_of_plasmon_and_onset": "along b", "lowest_plasmon_eV": 13.62, "interband_onset_eV": null, "reflectance_percent": {"450 nm": 67, "550 nm": 65, "633 nm": 73, "650 nm": 74}, "permittivity_at_633_nm": {"ε1": -15, "ε2": 18}, "interband_ε2": {"0.5 eV": 101, "0.75 eV": 59, "1 eV": 46, "1.25 eV": 37, "1.5 eV": 26, "2 eV": 17, "3 eV": 12, "5 eV": 4.8}, "plasmonic_quality_−ε1/ε2_at_633_nm": 0.85, "colour_CIELAB": {"L*": 85, "a*": 5, "b*": 1, "C*": 5}, "sunlight_absorbed_by_an_opaque_piece_percent": 25, "daylight_through_a_10_nm_film_percent": 22, "width_of_hyperbolic_range_eV": 0.0, "absorption_of_a_small_sphere_in_water_um2_per_um3": {"400 to 700 nm": 14, "700 to 1350 nm": 2.7}, "mean_interband_ε2_from_800_to_2500_nm": 49}, "ground_state": {"method": "r²SCAN", "program": "dft", "energy_above_hull_meV_per_atom": 47, "magnetic_order": "none"}, "notes_on_the_results": {"notes": ["The free electrons' plasma energy is 6.04 eV (5.6 along a, 7.1 along b and 5.2 along c). The plasmon is given for light polarised along b, where the crystal conducts best. With the transitions between bands, the lowest plasmon lies at 13.62 eV, where that polarisation's ε₁ rises through zero and ε₂, with the free electrons' part, is 0.61.", "For light polarised along b, the ε₂ of the transitions between bands is already over 1 at 0.3 eV, the lowest energy that is looked at, so no onset is given. A clear window, in which it stays under 1 just above the plasmon, is looked for only where the plasmon lies under 5 eV.", "At 633 nm, by axis, ε is −14 + 23i along a, −17 + 9.1i along b and −14 + 21i along c. Depending on the polarisation, it reflects 69% along a, 81% along b and 70% along c, a contrast of 12 points.", "The absorption of a small sphere of it in water has no strong, clear peak between 0.5 and 5 eV, but rises to 109 μm² per μm³ by 5 eV. The sphere's plasmon needs ε₁ near −3.5 and a small ε₂."]}, "run_times": {"this_property": ["r²SCAN single point with independent-particle optics (18 atoms, 216 k-points, 108-point k-mesh for the optics, 220 bands, k·p interpolation between the k-points): 76 s on 16 vCPUs (Intel Xeon)."]}}